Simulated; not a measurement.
{"formula": "Li3Tm3ZrSe8", "space_group": "R-3m", "property": "relaxed structure and formation energy", "method": {"name": "r²SCAN", "program": "our DFT code", "known_error": "On compounds of trivalent lanthanides with 4f in the core in our tests, it missed measured volumes by 1.5% and five formation enthalpies by 0.1 eV per atom on average. Its competing phases and elements may have used any of our builds. Put on one zero, their energies agreed within 0.13 meV per atom in nine of ten, but about one magnetic run in fifty ended in another state."}, "notes": ["A learned potential took the relaxation's first steps, and DFT finished it. No distortion of lower symmetry was looked for, except any that an order of spins or orbitals brings, so the crystal may be unstable against one.", "The hull is built from a list of measured and predicted phases of these elements, in the same method. Most of those were relaxed by a learned potential and then loosely by DFT, which in a few left the potential's cell as it was.", "A label such as Se1 counts that element's sites, in the structure's order.", "Our list of phases has no other structure of this formula, so none was compared.", "Tm is calculated as trivalent, with its 4f electrons held in the core, so their moment and levels are left out. Its PAW file is pslibrary's, regenerated with an added f projector that was set by agreement with VASP.", "Holding 4f in the core leaves false steps in formation energy from one lanthanide to the next. The energy above the hull mostly cancels these steps. A frozen 4f shell overstates the lanthanides' contraction. In our r²SCAN tests against measured cells, insulators' volumes were typically 2% too large with Pr or Nd and 1 to 2% too small with Dy to Tm, against 0.5% too large with Y, La or Lu. Tm's empty 4f level may really lie below the conduction band, and narrow the gap.", "The gap in r²SCAN is typically 20 to 30% too narrow, by our tests."], "structure": {"cell": {"a": 7.949, "c": 19.408}, "sites": [["Li", "9d", 0.5, 0, 0.5], ["Tm", "9e", 0.5, 0, 0], ["Zr", "3a", 0, 0, 0], ["Se", "6c", 0, 0, 0.2502], ["Se", "18h", 0.1612, 0.8388, 0.0807]], "relaxed_in": "r²SCAN", "before_relaxation": {"source": "a calculated one from the Alexandria database", "space_group": "R-3m", "cell": {"a": 7.979, "c": 19.493}, "sites": [["Li", "9d", 0.5, 0, 0.5], ["Tm", "9e", 0.5, 0, 0], ["Zr", "3a", 0, 0, 0], ["Se", "6c", 0, 0, 0.2495], ["Se", "18h", 0.1612, 0.8388, 0.0813]]}}, "values": {"formation_energy_eV_per_atom": -1.88, "energy_above_hull_meV_per_atom": 4, "band_gap_eV": 1.58, "gap_is_direct": false, "least_direct_gap_eV": 1.6, "density_g_per_cm3": 5.87, "volume_Å3_per_atom": 23.6, "magnetic_order_without_4f_moments": "none", "dimensions_of_bonding": 3, "is_polar": false, "nearest_neighbours_Å": {"Zr–Se": 2.72, "Tm–Se": 2.8, "Li–Se": 2.81}, "neighbours": {"Li": "6 Se at 2.81 Å [LiSe₆ octahedron, angles 86 to 94°]", "Tm": "6 Se (2 at 2.80 and 4 at 2.81 Å) [TmSe₆ octahedron, angles 86 to 94°]", "Zr": "6 Se at 2.72 Å [ZrSe₆ octahedron]", "Se1": "3 Tm at 2.80 Å and 3 Li at 2.81 Å", "Se2": "1 Zr at 2.72 Å, 2 Li at 2.81 Å and 2 Tm at 2.81 Å"}, "shortest_distances_of_other_pairs_Å": {"Li–Tm": 3.97, "Li–Zr": 3.97, "Li–Li": 3.97, "Tm–Tm": 3.97, "Tm–Zr": 3.97}, "lowest_mixture_of_other_formulas": [{"formula": "LiTmSe2", "space_group": "R-3m", "share_of_atoms": 0.8, "formation_energy_eV_per_atom": -1.961, "structure_is_by_analogy": true}, {"formula": "ZrSe2", "space_group": "P-3m1", "share_of_atoms": 0.2, "formation_energy_eV_per_atom": -1.577, "structure_is_from": "the Materials Project"}], "energy_above_that_mixture_meV_per_atom": 4}, "notes_on_the_results": {"notes": ["Through its 6 Se, Li shares edges with 4 Li, 4 Tm and 2 Zr, and corners with 6 Tm. Through its 6 Se, Tm shares edges with 4 Li, 4 Tm and 2 Zr, and corners with 6 Li. Through its 6 Se, Zr shares edges with 6 Li and 6 Tm.", "The formation energy is relative to bcc Li, hcp Tm (taken without spin, though weak 5d moments would lower that metal by about 25 meV per atom in r²SCAN with 4f frozen), ω-Zr (lower in r²SCAN than its usual form) and trigonal Se.", "No moments survive from a start with parallel spins.", "The band gap is indirect, from a point near k = (0.1, 0.1, 0) to Γ. At their nearest, the two edges' k-points lie 0.16 Å⁻¹ apart. The least direct gap lies at Γ. Here k is in the reciprocal axes of the conventional cell."]}, "run_times": {"relaxation_and_ground_state": ["The learned potential PET-OMat, first guess at the structure, which DFT may not use (15 atoms): 11 s on 4 vCPUs (AMD EPYC).", "Our DFT code, r²SCAN single point, 2 runs (15 atoms): 15 s (3×3×3 k-mesh, spin-polarised) and 28 s (5×5×5 k-mesh) on 4 vCPUs (Intel Xeon).", "Our DFT code, r²SCAN relaxation (15 atoms, 3×3×3 k-mesh, 6 steps): 23 s on 4 vCPUs (Intel Xeon).", "Our DFT code, r²SCAN single point with band energies, 2 runs (15 atoms, 3×3×3 k-mesh): 17 s (bands at 11 k-points) and 22 s (bands at 39 k-points) on 4 vCPUs (Intel Xeon).", "Together these used 7.7 vCPU-minutes."]}}